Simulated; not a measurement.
{"formula": "Zn3Sb4O6F6", "space_group": "I-43m", "property": "elastic stiffness", "method": {"name": "r²SCAN, from the stresses under strains of about 1% with the atoms relaxed, at 0 K", "program": "dft", "known_error": "In our tests of r²SCAN on semiconductors and insulators without moments, the bulk modulus was typically 6% from the measured one (167 crystals), and the shear modulus 4%, mostly too high (57)."}, "notes": ["The constants are the independent ones, in Voigt's notation.", "The first three moduli are a polycrystal's, as Hill's means of Reuss's and Voigt's bounds, and they give the sound speeds and the Debye temperature. The hydrostatic bulk modulus is a single crystal's, in the limit of zero pressure. The minimum conductivity is Cahill's estimate of what vibrations alone would carry in the same solid fully disordered, at high temperature, and isn't the crystal's.", "An elastically stable crystal can still have unstable vibrations.", "The values leave out spin–orbit coupling.", "The remaining notes are on the crystal's structure and ground state.", "The gap in r²SCAN is typically 20 to 30% too narrow, by our tests."], "values": {"bulk_modulus_GPa": 81.3, "shear_modulus_GPa": 29.8, "young_modulus_GPa": 79.7, "poisson_ratio": 0.34, "elastically_stable": true, "elastic_constants_GPa": {"C11": 126, "C12": 58.7, "C44": 27.4}, "density_g_per_cm3": 5.45, "hydrostatic_bulk_modulus_GPa": 81.3, "bulk_modulus_bounds_GPa": [81.3, 81.3], "shear_modulus_bounds_GPa": [29.7, 30.0], "universal_anisotropy_index": 0.06, "bulk_over_shear_modulus": 2.73, "young_moduli_along_x_y_z_GPa": [89.2, 89.2, 89.2], "linear_compressibilities_along_x_y_z_per_TPa": [4.1, 4.1, 4.1], "longitudinal_sound_speed_km_per_s": 4.71, "transverse_sound_speed_km_per_s": 2.34, "mean_sound_speed_km_per_s": 2.63, "debye_temperature_K": 322, "minimum_lattice_thermal_conductivity_W_per_m_K": 0.89}, "structure": {"cell": {"a": 8.167}, "sites": [["Zn", "6b", 0, 0.5, 0.5], ["Sb", "8c", 0.1608, 0.1608, 0.1608], ["O", "12e", 0.2498, 0, 0], ["F", "12d", 0.25, 0.5, 0]], "relaxed_in": "r²SCAN", "starting_structure": "a measured one from the Crystallography Open Database"}, "ground_state": {"method": "r²SCAN", "program": "dft", "energy_above_hull_meV_per_atom": 0, "magnetic_order": "none"}, "run_times": {"this_property": ["r²SCAN relaxation in a fixed cell for the elastic constants, 2 runs (19 atoms, 4×4×4 k-mesh, 6 steps): 18 to 20 s each on 16 vCPUs (AMD EPYC).", "r²SCAN relaxation in a fixed cell for the elastic constants (19 atoms, 4×4×4 k-mesh, 1 step): 15 s on 4 vCPUs (AMD EPYC).", "Together these used 11 vCPU-minutes."]}}